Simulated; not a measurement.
{"series": "HCl splitting across Al–N in amorphous films", "what_changes": "the film", "about": "These values are gathered from the members' own records, and the series may have further members that aren't given here. A pair of members is compared in the methods that have both. The methods disagree on it if two put it in opposite orders, each by more than any stated margin, and it's otherwise too close to tell if one is within that margin. Signs are counted likewise. A percentage is null where the mean size is within the margin. Agreement between methods doesn't show that they're right.", "quantities": [{"quantity": "the lowest energy of reaction, in eV", "methods_and_checks": ["Plane-wave PAW DFT in VASP 6.6.1, at Γ, in periodic amorphous cells with no surface, which a learned potential quenched or annealed and DFT relaxed. The learned potential PET-MAD searched the bonds, and r²SCAN+rVV10 repeated a few. The other methods are single points at its structures. A molecule H–Y splits across a bond M–X, to give M–Y and X–H. It reacts, with no second one to help it, and energies have no zero-point term. A top is a path's highest saddle, and its barrier counts from the lowest minimum found before it, inside the film. A lowest value is among the few bonds that DFT repeated, and a typical one is a mean over about three near the potential's median. Energies over the free gas include the strain of making room in a cell of fixed volume, which a surface would spare, and which can outweigh the bonds' own energies in a dense film or for a large molecule. At a metal, Y usually ends among several cations, of which M is only one and needn't be the nearest, so a film's different bonds can give much the same products. In a silicate X may have no second Si, so that the reaction there cuts no bridge between two Si. These reactions missed our thin check against measurements: the lowest energies of reaction were about 1.1 eV (530%) too low, the measured ones lay between our lowest and typical ones, and one of three orders was wrong. In small molecules all four functionals put such tops about 0.2 eV (15%) under CCSD(T)'s, so their agreement doesn't bound the error. A typical value is also unsure by about 0.2 eV (11 to 27%), from the choice of bonds. In films with a metal, a harder search moved values by up to 0.4 eV (about half their size), and a large molecule's typical ones by far more."], "members": [{"member": "amorphous AlN", "note": "M and X stay bonded.", "r²SCAN+rVV10": -0.74, "r²SCAN": -0.38, "rev-vdW-DF2": -0.61, "PBE0-D3(BJ)": -1.08}, {"member": "amorphous Al₃O₃N", "note": "With the gas taken from the path's start, the film relaxes to a form 1.24 eV over its first, so energies over the bare film may be too high by as much.", "r²SCAN+rVV10": -0.12, "r²SCAN": 0.23, "rev-vdW-DF2": 0.09, "PBE0-D3(BJ)": -0.38}], "agreement": {"margin": 0.1, "all methods": {"on_each_member's_sign": {"agree": 1, "disagree": 1}, "on_each_pair's_order": {"agree": 1, "disagree": 0}}, "r²SCAN against r²SCAN+rVV10": {"on_each_member's_sign": {"agree": 1, "disagree": 1}, "on_each_pair's_order": {"agree": 1, "disagree": 0}, "mean_difference": 0.355, "mean_absolute_difference_as_percent_of_the_mean_size": 82.6, "mean_absolute_difference_in_changes_between_members_as_percent_of_their_mean_size": 1.6}, "rev-vdW-DF2 against r²SCAN+rVV10": {"on_each_member's_sign": {"agree": 1, "disagree": 0, "too_close_to_tell": 1}, "on_each_pair's_order": {"agree": 1, "disagree": 0}, "mean_difference": 0.17, "mean_absolute_difference_as_percent_of_the_mean_size": 39.5, "mean_absolute_difference_in_changes_between_members_as_percent_of_their_mean_size": 12.9}, "PBE0-D3(BJ) against r²SCAN+rVV10": {"on_each_member's_sign": {"agree": 2, "disagree": 0}, "on_each_pair's_order": {"agree": 1, "disagree": 0}, "mean_difference": -0.3, "mean_absolute_difference_as_percent_of_the_mean_size": 69.8, "mean_absolute_difference_in_changes_between_members_as_percent_of_their_mean_size": 12.9}}}, {"quantity": "a typical energy of reaction, in eV", "methods_and_checks": ["Plane-wave PAW DFT in VASP 6.6.1, at Γ, in periodic amorphous cells with no surface, which a learned potential quenched or annealed and DFT relaxed. The learned potential PET-MAD searched the bonds, and r²SCAN+rVV10 repeated a few. The other methods are single points at its structures. A molecule H–Y splits across a bond M–X, to give M–Y and X–H. It reacts, with no second one to help it, and energies have no zero-point term. A top is a path's highest saddle, and its barrier counts from the lowest minimum found before it, inside the film. A lowest value is among the few bonds that DFT repeated, and a typical one is a mean over about three near the potential's median. Energies over the free gas include the strain of making room in a cell of fixed volume, which a surface would spare, and which can outweigh the bonds' own energies in a dense film or for a large molecule. At a metal, Y usually ends among several cations, of which M is only one and needn't be the nearest, so a film's different bonds can give much the same products. In a silicate X may have no second Si, so that the reaction there cuts no bridge between two Si. These reactions missed our thin check against measurements: the lowest energies of reaction were about 1.1 eV (530%) too low, the measured ones lay between our lowest and typical ones, and one of three orders was wrong. In small molecules all four functionals put such tops about 0.2 eV (15%) under CCSD(T)'s, so their agreement doesn't bound the error. A typical value is also unsure by about 0.2 eV (11 to 27%), from the choice of bonds. In films with a metal, a harder search moved values by up to 0.4 eV (about half their size), and a large molecule's typical ones by far more."], "members": [{"member": "amorphous AlN", "note": "It's over 3 bonds. M and X stay bonded at 2 of them.", "r²SCAN+rVV10": 2.43, "r²SCAN": 2.75, "rev-vdW-DF2": 2.56, "PBE0-D3(BJ)": 1.97}, {"member": "amorphous Al₃O₃N", "note": "It's over 3 bonds. The potential found a path of this reaction's own at only 13 of 24 random bonds. M and X stay bonded at 1 of them. A doubt at one of them: With the gas taken from the path's start, the film relaxes to a form 0.69 eV over its first, so energies over the bare film may be too high by as much.", "r²SCAN+rVV10": 2.02, "r²SCAN": 2.35, "rev-vdW-DF2": 2.32, "PBE0-D3(BJ)": 1.71}], "agreement": {"margin": 0.1, "all methods": {"on_each_member's_sign": {"agree": 2, "disagree": 0}, "on_each_pair's_order": {"agree": 1, "disagree": 0}}, "r²SCAN against r²SCAN+rVV10": {"on_each_member's_sign": {"agree": 2, "disagree": 0}, "on_each_pair's_order": {"agree": 1, "disagree": 0}, "mean_difference": 0.325, "mean_absolute_difference_as_percent_of_the_mean_size": 14.6, "mean_absolute_difference_in_changes_between_members_as_percent_of_their_mean_size": 2.4}, "rev-vdW-DF2 against r²SCAN+rVV10": {"on_each_member's_sign": {"agree": 2, "disagree": 0}, "on_each_pair's_order": {"agree": 1, "disagree": 0}, "mean_difference": 0.215, "mean_absolute_difference_as_percent_of_the_mean_size": 9.7, "mean_absolute_difference_in_changes_between_members_as_percent_of_their_mean_size": 41.5}, "PBE0-D3(BJ) against r²SCAN+rVV10": {"on_each_member's_sign": {"agree": 2, "disagree": 0}, "on_each_pair's_order": {"agree": 1, "disagree": 0}, "mean_difference": -0.385, "mean_absolute_difference_as_percent_of_the_mean_size": 17.3, "mean_absolute_difference_in_changes_between_members_as_percent_of_their_mean_size": 36.6}}}]}